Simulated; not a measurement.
{"formula": "Pd2Au3Sn8", "space_group": "P2/m", "property": "plasma frequency and Fermi velocity", "method": {"name": "r²SCAN", "program": "The DFT code and BoltzTraP2 26.3.1", "known_error": "In our tests on 28 metals, its plasma frequencies missed the measured ones by 13% in the median and were mostly too high, most of all in the magnets Fe and FeSn, at 1.7 and 2.6 times the measured."}, "notes": ["BoltzTraP2 interpolated the bands from 3798 irreducible k-points. The sums over the Fermi surface are at 300 K, without spin–orbit coupling. The plasma frequency is Drude's, unscreened. All electrons are taken to have one mean free path λ, which isn't calculated. Correlations that make electrons heavier are left out.", "The remaining notes are on the crystal's structure and ground state.", "r²SCAN puts grey tin, the reference for Sn, about 0.1 eV per atom too far below white tin, the metal (against the real difference in Mehl et al., arXiv:2010.07168). So a metal's formation energy can be about 0.1 eV too high for each Sn atom, as our fit to measured intermetallics also finds, with a wide scatter. That changes its energy above the hull only where elemental Sn is a competing phase."], "values": {"plasma_frequency_eV": 5.17, "rms_fermi_velocity_1e5_m_per_s": 7.97, "resistivity_times_mean_free_path_1e-16_ohm_m2": 15.6, "lowest_plasma_frequency_eV": 4.2, "highest_plasma_frequency_eV": 6.16, "resistivity_times_mean_free_path_along_best_axis_1e-16_ohm_m2": 11.0, "resistivity_times_mean_free_path_along_worst_axis_1e-16_ohm_m2": 22.6}, "structure": {"cell": {"a": 8.878, "b": 4, "c": 8.891, "beta": 102.26}, "sites": [["Pd", "2m", 0.2521, 0, 0.2549], ["Au", "1a", 0, 0, 0], ["Au", "2n", 0.2512, 0.5, 0.7383], ["Sn", "2m", 0.0291, 0, 0.6723], ["Sn", "2m", 0.4708, 0, 0.8256], ["Sn", "2n", 0.2232, 0.5, 0.0393], ["Sn", "2n", 0.3314, 0.5, 0.4567]], "relaxed_in": "r²SCAN", "starting_structure": "a calculated one from the Alexandria database"}, "ground_state": {"method": "r²SCAN", "program": "dft", "energy_above_hull_meV_per_atom": 31, "magnetic_order": "none"}, "notes_on_the_results": {"notes": ["The plasma frequency is 6.16 eV along b, 4.98 at 11° from [10−1] and 4.20 at 11° from [101], with a root mean square of 5.17. On their own k-mesh, these sums have 0.38 states per eV and atom at the Fermi level.", "The resistivity times λ is 11.0 × 10⁻¹⁶ Ω m² along b, 17.3 at 14° from [10−1] and 22.6 at 14° from [101], with a harmonic mean of 15.6."]}, "run_times": {"this_property": ["r²SCAN single point with band energies, 13 runs (13 atoms, 150 k-points): from 12 s (bands at 77 k-points) to 67 s (bands at 950 k-points) on 16 vCPUs, summing to 8.4 min.", "BoltzTraP2, band interpolation and Boltzmann transport, 4 runs (13 atoms, 11 bands): from 6 s (77 irreducible k-points) to 12 s (1,388 irreducible k-points) on 4 vCPUs (Intel Xeon), summing to 34 s.", "BoltzTraP2, band interpolation and Boltzmann transport (13 atoms, 11 bands, 3,798 irreducible k-points): 43 s on 32 vCPUs (Intel Xeon).", "Together these used 2.7 vCPU-hours."]}}